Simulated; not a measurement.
{"conductor": "Rh (fcc)", "boundary": "Σ7 (321)[-111] symmetric tilt boundary", "disorientation_deg": 38.2, "guest": "Ta", "series": ["The resistance that guests add to the Σ7 (321)[-111] symmetric tilt boundary of Rh (fcc)", "The resistance that Ta adds to conductors' grain boundaries"], "method": "Landauer transmission at zero bias between two semi-infinite perfect crystals, from plane-wave PAW DFT in our DFT code, in r²SCAN, PBEsol and LAK (the meta-GGA of Lebeda, Aschebrock and Kümmel), all on one structure. The junction's potential comes from a slab of 96 atoms, with about 15 Å or more of each crystal, k-points that span 38 Å or more, a Gaussian smearing of 0.1 eV and no search for lower electronic states. Each crystal's potential comes from a bulk run of its own. The plane waves fade out smoothly around 450 eV in r²SCAN, 360 eV in PBEsol and 570 eV in LAK. The conductance per area, G, is averaged over the electrons' energies at 300 K, with the atoms at rest, and is summed over 436 inequivalent k-points in r²SCAN, which the program refined. With G₁ and G₂ the perfect crystals' ballistic conductances, the specific resistance is 1/G − (1/G₁ + 1/G₂)/2, a formula that takes the arriving electrons' directions to be randomised. 1 fΩ m² is 10⁻¹⁵ Ω m². Those sizes and methods are of the cell with 3.7 guests per nm². The clean boundary has the same cutoffs, in its own repeat.", "structure_found_by": "The clean boundary is flat, ordered and at 0 K. 1,778 trials on interatomic potentials, ranked by the learned potential PET-MAD, proposed its forms. r²SCAN relaxed the best in a periodic bicrystal, whose boundaries are about 12 Å apart, and this is the lowest that ended soundly, or the simplest that ties with it. It was then set between two perfect crystals at r²SCAN's lattice, which were held at the offset of that bicrystal's grains, and r²SCAN relaxed the 19 Å between them again, in a slab with about 7 Å or more of each. At 1.23 guests per nm², a learned potential proposed the guest's sites, r²SCAN relaxed 6 of them, and the lowest sound one was taken. Each denser cell starts from that site in a smaller repeat, with no new search, so it needn't be the lowest form at its coverage, and whether it would form wasn't calculated. Every cell was relaxed as a bicrystal with guests at one of its two boundaries, whose grains could part and slide, and then between perfect crystals as the clean one was. The guests are an ordered array, and not a random one. The dilute guest had no moment over 0.1 μB, so no cell has spin.", "tests": "On 15 ordered grain boundaries in 11 conductors, 25 Å of each crystal in the slab changed the resistance by at most 0.5%. Relaxing a region about 10 Å thicker around each of those boundaries changed its resistance by at most 2%. As a second code, SIESTA with TBtrans repeated 200 of our smaller ordered boundaries in PBEsol, on the same structures and by the same formula. Of those, 95 had a guest, and 183 were drawn at random. It gave no result on 2 more. Our DFT code's whole resistance differed from SIESTA's by a median 1.3%, and by at most 20%. In seven null tests, in which the guest was the host's own atom in a shaken supercell, the resistance came within 1.5% of the clean boundary's, and our margin for a real change is twice that. Without the refined run, what the guests add in the main method moved by a median 0.2% of the clean boundary's resistance, and by at most 3%, in 51 cells of 19 cases. A null test at copper's coherent twin was then 3.6% off, so without that run the margin is 7% at a boundary that reflects under a tenth.", "lab_check": "We found no usable measurement of what a known amount of an impurity adds to a boundary's resistance. On elemental metals' clean boundaries this method missed its lab check, as in earlier studies, since real polycrystals resisted up to several times as much.", "the_dilute_site": {"about": "In r²SCAN, PBEsol and RPBE, on r²SCAN's structures, scaled to each method's lattice, at a fixed length and at 0 K. A negative energy favours the boundary over the guest's lowest site in the bulk. In 20 tests, twice the area moved such an energy by about 0.04 eV on average (3 to 6% of the mean size), and by 0.2 eV at most. The lab check above isn't of these energies.", "sort": "in place of Rh", "distance_from_the_boundary's_plane_A": 1.8, "segregation_energy_eV": {"r²SCAN": -0.06, "PBEsol": -0.12, "RPBE": -0.05}}, "by_coverage": [{"guests_per_nm2": 1.23, "guests'_spacing_along_their_rows_and_between_those_A": [8.5, 9.6], "doubts": ["Some of these results are doubtful; see the notes after them."], "results": {"r²SCAN": {"specific_resistance_fOhm_m2": 0.534, "conductance_per_fOhm_m2": 1.034, "perfect_crystal's_ballistic_conductance_per_fOhm_m2": 2.31, "percent_of_channels_reflected": 55.2, "program's_estimate_of_the_k_sum's_error_in_the_conductance_percent": 0.9}, "PBEsol": {"specific_resistance_fOhm_m2": 0.537, "conductance_per_fOhm_m2": 1.028, "perfect_crystal's_ballistic_conductance_per_fOhm_m2": 2.3, "percent_of_channels_reflected": 55.2, "program's_estimate_of_the_k_sum's_error_in_the_conductance_percent": 0.9}, "LAK": {"specific_resistance_fOhm_m2": 0.526, "conductance_per_fOhm_m2": 1.047, "perfect_crystal's_ballistic_conductance_per_fOhm_m2": 2.33, "percent_of_channels_reflected": 55.0, "program's_estimate_of_the_k_sum's_error_in_the_conductance_percent": 0.7}}, "clean_boundary's_specific_resistance_fOhm_m2": {"r²SCAN": 0.503, "PBEsol": 0.507, "LAK": 0.495}, "added_resistance_fOhm_m2": {"r²SCAN": 0.031, "PBEsol": 0.03, "LAK": 0.031}, "added_as_percent_of_the_clean": {"r²SCAN": 6, "PBEsol": 6, "LAK": 6}, "agreement": "All 3 methods with a value have it raise the resistance, by 6%.", "in_r²SCAN": {"guest's_neighbours_within_1.25_times_its_shortest_bonds_A": {"Rh": [2.63, 2.65, 2.67, 2.68, 2.71, 2.73, 2.73, 2.74, 2.74, 2.79, 2.88, 3.03]}, "widening_over_the_clean_boundary_A": 0.03, "grains'_slide_from_the_start_A": 0.07, "largest_change_in_a_distance_under_3.5_A_from_the_start_A": 0.05, "guest's_Bader_charge_e": 1.63}, "notes_on_the_results": {"doubts": ["In r²SCAN and PBEsol and LAK this cell or the clean one lacks the second, refined self-consistent run, so their difference is less sure."]}}, {"guests_per_nm2": 3.7, "guests'_spacing_along_their_rows_and_between_those_A": [4.7, 5.8], "doubts": ["Some of these results are doubtful; see the notes after them."], "results": {"r²SCAN": {"specific_resistance_fOhm_m2": 0.628, "conductance_per_fOhm_m2": 0.9431, "perfect_crystal's_ballistic_conductance_per_fOhm_m2": 2.31, "percent_of_channels_reflected": 59.2, "program's_estimate_of_the_k_sum's_error_in_the_conductance_percent": 0.8}, "PBEsol": {"specific_resistance_fOhm_m2": 0.628, "conductance_per_fOhm_m2": 0.9399, "perfect_crystal's_ballistic_conductance_per_fOhm_m2": 2.29, "percent_of_channels_reflected": 59.0, "program's_estimate_of_the_k_sum's_error_in_the_conductance_percent": 0.8}, "LAK": {"specific_resistance_fOhm_m2": 0.627, "conductance_per_fOhm_m2": 0.9464, "perfect_crystal's_ballistic_conductance_per_fOhm_m2": 2.33, "percent_of_channels_reflected": 59.3, "program's_estimate_of_the_k_sum's_error_in_the_conductance_percent": 0.8}}, "clean_boundary's_specific_resistance_fOhm_m2": {"r²SCAN": 0.503, "PBEsol": 0.507, "LAK": 0.495}, "added_resistance_fOhm_m2": {"r²SCAN": 0.124, "PBEsol": 0.121, "LAK": 0.132}, "added_as_percent_of_the_clean": {"r²SCAN": 25, "PBEsol": 24, "LAK": 27}, "agreement": "All 3 methods with a value have it raise the resistance, by 24% to 27%.", "in_r²SCAN": {"guest's_neighbours_within_1.25_times_its_shortest_bonds_A": {"Rh": [2.61, 2.63, 2.71, 2.72, 2.73, 2.73, 2.74, 2.77, 2.78, 2.81, 2.93, 3.0]}, "widening_over_the_clean_boundary_A": 0.08, "grains'_slide_from_the_start_A": 0.29, "largest_change_in_a_distance_under_3.5_A_from_the_start_A": 0.18, "guest's_Bader_charge_e": 1.61}, "notes_on_the_results": {"doubts": ["In r²SCAN and PBEsol and LAK this cell or the clean one lacks the second, refined self-consistent run, so their difference is less sure."]}}], "the_boundary": {"about": "In r²SCAN, for the clean boundary in the periodic bicrystal. A bond joins atoms within 3.24 Å. An atom is disturbed if its neighbours lie, as a root mean square, over a tenth of the shortest bond from their places in either grain.", "lattice_constants_A": [3.801, 3.801, 3.801], "energy_J_m2": 1.349, "excess_volume_A3_per_A2": 0.25, "repeat's_area_A2": 27.0, "the_boundary's_plane_is": "a glide plane", "disturbed_atoms_per_nm2": 37.0, "net_bonds_missing_per_nm2": 22.2, "shortest_distances_A": {"bicrystal": {"Rh–Rh": 2.48}, "bulk": {"Rh–Rh": 2.69}}}, "structure_at_3.7_guests_per_nm2": {"guest's_place_among_the_atoms_between_counted_from_0": 14, "repeat_in_the_plane_A": [[4.3886, 4.1051, 0.0], [-2.1943, 4.1051, 0.0]], "lower_crystal": {"fills_the_heights_below_A": 3.17, "vectors_A": [[-2.1943, 4.1051, 0.0], [-4.3886, -4.1051, 0.0], [0.0, -2.639, 0.5079]], "atoms_A": [["Rh", 0.55, 3.364, 5.964]]}, "atoms_between_A": [["Rh", 0.547, 4.244, 3.416], ["Rh", 0.544, 1.599, 3.935], ["Rh", -1.636, 3.076, 4.448], ["Rh", 2.74, 4.538, 4.952], ["Rh", 0.548, 6.01, 5.43], ["Rh", 0.55, 3.364, 5.96], ["Rh", 0.546, 0.709, 6.476], ["Rh", 2.747, 6.301, 6.984], ["Rh", 2.731, 3.649, 7.471], ["Rh", 0.558, 5.118, 8.015], ["Rh", 0.586, 2.52, 8.524], ["Rh", -1.61, 3.952, 9.059], ["Rh", 2.771, 5.417, 9.492], ["Rh", 2.736, 2.771, 9.996], ["Ta", 0.565, 4.261, 10.695], ["Rh", 0.516, 1.675, 11.027], ["Rh", 2.56, 6.952, 11.611], ["Rh", 2.832, 4.504, 12.0], ["Rh", -0.764, 4.564, 13.065], ["Rh", 1.271, 2.976, 13.313], ["Rh", 1.416, 5.787, 13.81], ["Rh", 3.581, 4.252, 14.471], ["Rh", -0.833, 2.78, 14.936], ["Rh", 1.373, 1.352, 15.46], ["Rh", 1.369, 3.984, 15.921], ["Rh", 1.364, 6.602, 16.444], ["Rh", 3.556, 5.149, 16.972], ["Rh", -0.83, 3.689, 17.468], ["Rh", 1.365, 2.231, 17.978], ["Rh", 1.368, 4.866, 18.477], ["Rh", 3.552, 3.396, 18.999], ["Rh", -0.833, 1.934, 19.498], ["Rh", -0.833, 4.569, 19.994], ["Rh", 1.361, 3.104, 20.517], ["Rh", 1.359, 5.739, 21.014], ["Rh", 3.558, 4.276, 21.532]], "upper_crystal": {"fills_the_heights_above_A": 21.782, "vectors_A": [[2.1943, -4.1051, 0.0], [4.3886, 4.1051, 0.0], [0.0, 2.639, 0.5079]], "atoms_A": [["Rh", 1.364, 7.498, 18.988]]}}, "run_times": ["r²SCAN relaxation between two leads, in our DFT code (64 atoms): 12 s on one H200.", "r²SCAN relaxation of a bicrystal and its third vector, in our DFT code (144 atoms): 16 s on one H100.", "r²SCAN relaxation of a bicrystal and its third vector, in our DFT code (144 atoms): 113 s on 32 vCPUs (Intel Xeon).", "r²SCAN relaxation between two leads, in our DFT code, 2 runs (64 to 192 atoms): 16 to 22 s each on one H100.", "r²SCAN transmission in our DFT code, 3 runs (96 to 288 atoms): 62 to 360 s each on one H100.", "PBEsol transmission in our DFT code (288 atoms): 329 s on one H100.", "LAK transmission in our DFT code (288 atoms): 448 s on one H100.", "PBEsol transmission in our DFT code, 2 runs (96 atoms): 635 to 1,004 s each on 32 vCPUs (AMD EPYC, Intel Xeon).", "LAK transmission in our DFT code, 2 runs (96 atoms): 832 to 1,298 s each on 32 vCPUs (AMD EPYC, Intel Xeon).", "r²SCAN relaxation of a bicrystal and its third vector, in our DFT code, 2 runs (48 atoms): 108 to 129 s each on 16 vCPUs (Intel Xeon, Intel Xeon 6975P-C)."]}